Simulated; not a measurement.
{"material": "amorphous Zr₆₄Cu₃₆", "nominal_atomic_percent": {"Cu": 36.0, "Zr": 64.0}, "how_its_cells_were_made": "The learned potential PET-MAD-S 1.6 cooled 6 melts of about 100 atoms (starting temperature 1700 to 1900 K) at 14 to 15 K/ps, with its pressure corrected to DFT's, to 45% of their starting temperature, and then to 300 K in a few ps. VASP, in r²SCAN at one k-point, without spin, then relaxed each glass's atoms and volume at 0 K. So fast a quench leaves more disorder than a real glass has, and the composition may really crystallise or unmix.", "cell": "Number 6 of 6. One cell's values scatter about the glass's.", "atoms_in_the_cell": {"Cu": 36, "Zr": 64}, "structure": {"method": "A learned potential's quench, relaxed in r²SCAN by VASP.", "cubic_cell_side_angstrom": 12.392, "positions_angstrom": {"Cu": [[4.28, 11.73, 0.66], [1.53, 0.05, 9.41], [10.19, 5.85, 4.0], [7.22, 3.34, 6.32], [9.38, 3.53, 4.86], [3.31, 12.0, 7.54], [5.12, 6.2, 9.68], [10.04, 1.29, 4.0], [3.9, 6.7, 7.59], [1.9, 10.99, 2.31], [8.28, 4.48, 11.43], [10.95, 11.71, 5.09], [5.21, 8.88, 10.34], [3.33, 1.9, 6.76], [9.44, 3.68, 7.24], [9.89, 9.95, 10.7], [7.04, 10.22, 3.35], [0.55, 7.68, 0.04], [5.91, 10.78, 8.61], [12.07, 5.35, 1.01], [8.33, 11.9, 4.54], [4.73, 7.09, 12.01], [7.37, 9.89, 10.66], [7.51, 1.78, 4.29], [7.02, 6.99, 1.11], [11.92, 10.17, 3.35], [5.82, 8.7, 5.04], [11.2, 7.36, 7.67], [9.69, 9.55, 4.4], [2.87, 4.92, 5.83], [5.92, 2.65, 2.38], [1.26, 10.34, 10.9], [2.92, 0.22, 5.08], [7.11, 2.29, 12.37], [11.42, 0.92, 0.8], [11.48, 2.24, 5.76]], "Zr": [[9.05, 8.23, 8.87], [0.93, 2.41, 10.73], [10.84, 10.37, 7.33], [5.6, 6.08, 5.49], [8.79, 6.87, 6.07], [11.46, 11.95, 10.2], [3.63, 1.74, 9.43], [7.43, 5.24, 8.16], [10.13, 5.24, 9.35], [0.26, 0.49, 3.27], [3.77, 4.5, 3.11], [5.57, 12.07, 5.25], [1.56, 10.46, 5.16], [3.1, 4.53, 10.43], [1.57, 8.31, 2.7], [1.64, 2.81, 4.7], [6.01, 9.61, 0.64], [4.08, 9.56, 7.03], [0.38, 5.45, 10.48], [11.02, 7.75, 2.27], [4.29, 10.16, 3.33], [1.34, 2.9, 1.42], [1.34, 9.88, 8.09], [2.97, 9.24, 0.37], [1.33, 6.71, 7.63], [5.89, 3.54, 10.4], [1.44, 3.54, 7.94], [2.87, 7.6, 5.11], [3.49, 1.03, 2.72], [11.57, 4.93, 6.24], [0.87, 5.67, 3.68], [2.42, 5.86, 0.62], [1.65, 0.14, 0.1], [4.05, 2.24, 0.05], [3.68, 11.04, 10.19], [5.77, 4.72, 0.72], [9.71, 11.47, 2.42], [10.3, 6.87, 11.73], [8.95, 12.32, 12.04], [4.67, 4.12, 7.76], [8.89, 9.13, 0.58], [11.35, 3.47, 3.03], [11.84, 8.03, 5.21], [9.07, 1.04, 6.56], [7.29, 6.96, 10.92], [7.3, 4.7, 3.68], [6.09, 1.05, 7.88], [6.3, 8.0, 8.01], [5.06, 2.66, 4.95], [10.68, 3.19, 11.93], [7.81, 10.04, 6.31], [9.15, 5.3, 1.49], [12.06, 8.51, 9.95], [8.8, 2.28, 1.85], [11.89, 10.3, 0.59], [0.7, 0.48, 6.95], [6.61, 0.11, 2.05], [2.8, 7.8, 10.06], [4.67, 7.27, 2.47], [11.12, 2.24, 8.72], [7.88, 7.79, 3.42], [8.36, 2.21, 9.64], [6.13, 0.17, 11.08], [8.48, 11.63, 8.94]]}}, "density": {"method": "The volume that VASP's r²SCAN gave after the learned potential's quench.", "known_error": "Against 31 measured amorphous metals it was 3% high on average, and its root-mean-square error in a change was 9%.", "g_per_cm3": 7.09}, "resistivity": {"method": "Calculated by the Kubo–Greenwood formula, in r²SCAN without spin, by our plane-wave PAW DFT code, at 500 eV on a shifted 3×3×3 mesh. The formula's delta function is broadened to a half-width of 0.1 eV at 1/e of its height. The conductivity is averaged over the axes. The structure is VASP's relaxed one, with no thermal motion, so the temperature enters only by the Fermi function. Spin–orbit coupling, localisation beyond the cell, and a real sample's impurities, voids and surfaces are left out.", "known_error": "It narrowly missed our bar on 93 measured amorphous metals with under 40% of Mn, Fe and Co. It was about 10% low on average, and the root-mean-square error of the logarithm was 26% (32% among films), against 53% for one constant. By a split made afterwards, the 71 that are based on transition metals give 21% against 28%, with 83% of clearly different pairs in the right order, where our bar is 85%. All ten that measure over 300 µΩ cm came out at 0.4 to 0.7 of that. Only one of the 93 held nitrogen, and none was a boride or phosphide of an early transition metal.", "at_300_k_microohm_cm": 166.0, "at_other_broadenings_microohm_cm": {"0.05 eV": 164.0, "0.2 eV": 159.0, "0.4 eV": 151.0}, "notes_on_the_results": {"cautions": ["Among the checked alloys that were calculated at 100 to 200 µΩ cm, one constant did as well as this method (22%), so a small difference from another such alloy may not be real."]}}, "density_of_states": {"method": "Our sums over the same levels, in r²SCAN without spin, by our plane-wave PAW DFT code, each broadened by exp(−x²/s²) with s = 0.15 eV, and counting both spins.", "known_error": "It wasn't checked against measurements. A measured Sommerfeld coefficient is larger than the bare one, by the electrons' coupling to vibrations and spins.", "at_the_fermi_level_per_ev_and_atom": 0.93}, "run_times": ["r²SCAN ground state and Kubo–Greenwood sums in our DFT code (100 atoms): 359 s on 16 vCPUs (AMD EPYC)."]}